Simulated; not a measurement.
{"formula": "BaNiTiS3", "space_group": "Cmcm", "property": "Bader charges", "method": {"name": "r²SCAN, with Bader's analysis of the density", "program": "our DFT code", "known_error": "In our tests on over 100 crystals, our DFT code's and VASP's mean charges of an element differed by 0.01 e in the median, and by about 0.3 e at most, in perchlorates, where our DFT code's match a calculation with all the electrons."}, "notes": ["Sites are numbered by element in the order of the structure's list, and are given only where an element's atoms differ by 0.05 e or more.", "A Bader charge is not an oxidation state: in a salt it's usually smaller, and in an alloy it also counts how the atoms share the space.", "Our own script averages the atoms' charges, and gives any maximum of the density on a bond between two like atoms of a non-metal or metalloid to those atoms.", "Electrons between the atoms, as in an electride, count as an atom's unless the density has a maximum there."], "caution": "The crystal's structure or ground state is in some doubt; see the notes after the results.", "structure": {"cell": {"a": 3.689, "b": 13.489, "c": 9.383}, "sites": [["Ba", "4c", 0, 0.257, 0.25], ["Ni", "4c", 0, 0.5325, 0.25], ["Ti", "4a", 0, 0, 0], ["S", "4c", 0, 0.9403, 0.25], ["S", "8f", 0, 0.3773, 0.5521]], "relaxed_in": "r²SCAN", "starting_structure": "a calculated one from the Alexandria database"}, "values": {"mean_charges_e": {"Ba": 1.43, "Ni": 0.35, "Ti": 1.76, "S": -1.18}, "charges_of_unlike_sites_e": {"S1": -1.15, "S2": -1.2}, "mean_basin_volumes_Å3": {"Ba": 24.3, "Ni": 11.7, "Ti": 9.5, "S": 23.7}}, "ground_state": {"method": "r²SCAN", "program": "our DFT code", "energy_above_hull_meV_per_atom": 39, "magnetic_order": "ferrimagnetic", "kind_of_order_is_decided_in_this_method": false}, "notes_on_the_results": {"notes": ["The remaining notes are on the crystal's structure and ground state.", "The magnetic order is undecided, since the lowest states are too close to rank with confidence. DFT often gives a metal weak moments that the real one lacks, so this one's may not be real."]}, "run_times": {"this_property": ["Our DFT code, r²SCAN single point with Bader charges (12 atoms, 432 k-points, spin-polarised): 57 s on 16 vCPUs (AMD EPYC)."]}}